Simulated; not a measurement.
{"formula": "Pd9Ag2Au", "space_group": "P4/mmm", "property": "magnetic ground state among collinear orders", "method": {"name": "r²SCAN", "program": "dft", "known_error": "On metals with no moment on V to Ni or in an f shell in our tests, it told rightly whether a magnet has a net moment or is an antiferromagnet in 4 of 7, gave moments to 7 of 18 that have no magnetic order, and made weak magnets' moments several times too large. Its competing phases and elements may have used any of our builds. Put on one zero, their energies agreed within 0.13 meV per atom in nine of ten, but about one magnetic run in fifty ended in another state."}, "notes": ["The moments are spins alone, and a site's is that within a sphere whose radius is about 0.4 of its atom's shortest bond.", "A label such as Pd1 counts that element's sites, in the structure's order.", "The values with spin–orbit coupling rest on a further run, with no atom moved and the spins started along c. All the others leave it out.", "This is the lowest state found from 71 collinear starts.", "r²SCAN can give a metal moments that are too large, or that the real one lacks, and can choose the wrong order."], "caution": "Some of these results are doubtful; see the notes after them.", "structure": {"cell": {"a": 3.96, "c": 11.855}, "sites": [["Pd", "1a", 0, 0, 0], ["Pd", "2e", 0, 0.5, 0.5], ["Pd", "2g", 0, 0, 0.3338], ["Pd", "4i", 0, 0.5, 0.1674], ["Ag", "2h", 0.5, 0.5, 0.3338], ["Au", "1c", 0.5, 0.5, 0]], "relaxed_in": "r²SCAN", "starting_structure": "a calculated one from the Alexandria database"}, "values": {"magnetic_order": "ferromagnetic", "kind_of_order_is_decided_in_this_method": false, "net_moment_μB_per_formula_unit": 1.18, "magnetisation_T": 0.074, "site_moments_μB": {"Pd1": 0.12, "Pd2": 0.15, "Pd3": 0.15, "Pd4": 0.13}, "spin_polarisation_at_fermi_level_percent": -14, "with_spin_orbit": {"sizes_of_spin_moments_μB": {"Pd": 0.2}, "net_spin_moment_μB_per_formula_unit": 1.76}, "without_it_on_the_same_k_points": {"sizes_of_spin_moments_μB": {"Pd": 0.23}, "net_spin_moment_μB_per_formula_unit": 2.01}}, "ground_state": {"method": "r²SCAN", "program": "dft", "energy_above_hull_meV_per_atom": 10}, "notes_on_the_results": {"notes": ["Its moments are too faint for the states to be ranked, so the kind of order isn't decided.", "The polarisation is averaged over about 0.1 eV, and is negative since it favours the minority spin.", "Its states at the Fermi level have no value with spin–orbit coupling, since the ground state and the further runs with it and without it don't all have the same net moment, which may or may not be the coupling's doing."]}}